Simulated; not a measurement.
{"formula": "Pb5ZrTi4O15", "space_group": "Cmm2", "property": "lattice thermal conductivity", "of": {"temperature_K": 600}, "method": {"name": "the phonons' Boltzmann equation with three-phonon, four-phonon and isotope scattering, and wave-like tunnelling between branches, on forces from r²SCAN", "program": "The DFT code, phono3py 4.13 and FourPhonon 1.3, with our own scripts for the force constants", "known_error": "In our tests near 300 K, some in PBEsol, crystals that were too anharmonic for this method or had imaginary modes came out at 0.3 to 4 times the measured value."}, "notes": ["Zr and Ti are ordered here on sites with like surroundings, over which a real sample may mix them at random. The conductivity is the ordered model's. Scattering by disorder is left out, so the disordered alloy's may be several times lower, above all where it mixes unlike masses.", "An element's sites are numbered in the order in which the structure lists them.", "Wavevectors q are in the reciprocal axes of the conventional cell. After ≡ comes the shortest equivalent one.", "The vibrations are calculated without spin–orbit coupling, which can shift them with such heavy atoms.", "The remaining notes are on the crystal's structure and ground state.", "The gap in r²SCAN is typically 20 to 30% too narrow, by our tests."], "caution": "Some of these results are doubtful; see the notes after them.", "structure": {"cell": {"a": 5.526, "b": 27.645, "c": 4.381}, "sites": [["Pb", "2a", 0, 0, 0], ["Pb", "4e", 0, 0.2004, -0.0056], ["Pb", "4e", 0, 0.3974, 0.9962], ["Zr", "2b", 0, 0.5, 0.4433], ["Ti", "4e", 0, 0.1025, 0.4478], ["Ti", "4e", 0, 0.2991, 0.4461], ["O", "2b", 0, 0.5, 0.8924], ["O", "4c", 0.25, 0.25, 0.3507], ["O", "4e", 0, 0.103, 0.8459], ["O", "4e", 0, 0.2997, 0.8443], ["O", "8f", 0.2403, 0.0529, 0.3517], ["O", "8f", 0.2484, 0.3485, 0.3477]], "relaxed_in": "r²SCAN", "starting_structure": "a calculated one from the Materials Project"}, "values": {"conductivity_W_per_m_K": null}, "ground_state": {"method": "r²SCAN", "program": "dft", "energy_above_hull_meV_per_atom": 10, "magnetic_order": "none"}, "notes_on_the_results": {"notes": ["The conductivity isn't settled, since at 600 K the calculated widths of its phonons are on average 11.8% of their frequencies, and we trust this perturbation theory only up to 8%. The fitted force constants give no imaginary phonon.", "The solution itself came to 1.65 W/(m K), as a mean over directions. That and the figures below may be far off, and count as no values. In our tests, crystals that were too anharmonic mostly came out at 0.4 to 0.9 times their measured conductivities, but CuI at 4 times. The force constants were fitted to the forces in 70 randomly displaced supercells, with Born charges found by perturbation theory with r²SCAN.", "By direction, the solution came to 1.82 W/(m K) along a, 1.81 along b and 1.31 along c.", "The heat capacity is 2.91 MJ/(m³ K). In displacements as large as classical thermal motion's, the cubic forces are 21% of the harmonic ones. The strongest bonds set that figure, which says little of a loosely held atom. Over all the modes, most of which carry little heat, the phonons' widths are on average 11.8% of their frequencies. Four-phonon collisions make 25% of the scattering of those that carry the heat.", "Half of the heat is carried by phonons below 58 cm⁻¹, and nine tenths below 543, in a spectrum that reaches 858. Half is carried by free paths of over 1.6 nm, in modes that hold 1.9% of the heat capacity. Half is carried by phonons that are faster than 2.5 km/s, and half by those that live longer than 1.2 ps. These medians follow whichever modes still carry the heat, so more scattering can raise them.", "By frequency, in steps of 100 cm⁻¹ from zero, the shares of the heat are 58, 10, 10, 7, 5, 1, 3 and 3%, with 3% above 800. By branch, counted from the lowest at each wavevector, the first 6 carry 16, 19, 11, 3, 1 and 1%, and the other 69 together 49%.", "These are the 8 modes with the largest shares of the heat on this mesh of 210 wavevectors, each with its number of equivalent wavevectors, its frequency, speed and lifetime, and their joint share: branch 3 at q = (0, 0, 1/7), ×2, 43 cm⁻¹, 3.5 km/s, 9.8 ps, 4.7%; branch 2 at q = (1/5, 1/3, 0), ×4, 36 cm⁻¹, 2.6 km/s, 8.2 ps, 4.4%; branch 3 at q = (0, 1/3, 0), ×2, 23 cm⁻¹, 5.5 km/s, 14 ps, 3.7%; branch 2 at q = (0, 1/3, 0), ×2, 12 cm⁻¹, 3.0 km/s, 41 ps, 3.4%; branch 2 at q = (1/5, 0, 0), ×2, 34 cm⁻¹, 2.7 km/s, 9.5 ps, 3.0%; branch 1 at q = (1/5, 2/3, 1/7), ×8, 30 cm⁻¹, 3.1 km/s, 3.0 ps, 2.8%; branch 1 at q = (1/5, 1/3, 1/7), ×8, 25 cm⁻¹, 3.0 km/s, 2.7 ps, 2.7%; branch 1 at q = (0, 1/3, 1/7), ×4, 20 cm⁻¹, 3.1 km/s, 3.6 ps, 2.4%. The modes nearest Γ also stand for the longer waves that the mesh misses, so their shares, and those of the lowest frequencies, depend on the mesh. The four-phonon rates are sampled at random, so the lifetime and share of a mode that is scattered mostly that way can be far off.", "It would be 17% higher without four-phonon scattering, the same with one isotope of each element, and the same by relaxation times, which treat every collision as resisting the flow. Tunnelling between modes gives 59% of it, or 0.96 W/(m K), which is left out of the shares of the heat above. In grains of 100 nm, whose walls scatter every phonon, it is 1.59 W/(m K), or 96% as much. Of the heat in those grains, tunnelling aside, half is carried below 72 cm⁻¹ and nine tenths below 602, and the lowest three branches carry 42%. With the bulk crystal's tunnelling, the conductivity within such a grain is 1.76 W/(m K) along a, 1.74 along b and 1.26 along c. Tunnelling isn't calculated again for the mean values without four-phonon scattering, with one isotope of each element and in grains, but is held at 0.96 W/(m K).", "By the fitted force constants, the lowest optical mode at Γ is 47 cm⁻¹, moving the atoms mostly along a, with 92% of its kinetic energy on Pb (66% on Pb1 and 26% on Pb2); and the lowest mode of the waves that double the cell, at the zone-boundary point q = (1, 0, 0) ≡ (0, 1, 0), is 30 cm⁻¹, moving the atoms mostly along a, with 80% of its kinetic energy on Pb (38% on Pb3 and 37% on Pb1). Under 40 cm⁻¹ the fit can be off by tens of cm⁻¹, and can hide a weak instability.", "At 600 K its phonons are strongly damped. Heat then also shifts their frequencies, which is left out, and can change the value by a third or more. This cell is nearly made up of copies of a smaller one, whose branches it folds together, so tunnelling's share isn't settled. In our test, on structures that a learned potential relaxed and with its forces, practically pure MgO, Si and AlN in cells of 16 to 64 atoms got 11 to 25% less conductivity than in their own cells, and up to 22% of it counted as tunnelling, against under 1%.", "A separate calculation of its harmonic spectrum, by frozen waves, found no imaginary mode at its own wavevectors."]}, "run_times": {"this_property": ["Drawing of randomly displaced supercells: 2 s on 4 vCPUs (Intel Xeon).", "r²SCAN single point, 70 runs: from 10 s (75 atoms, 4 k-points) to 61 s (125 atoms, 2×2×2 k-mesh) on 16 vCPUs (AMD EPYC), summing to 24 min.", "r²SCAN single point, 4 runs (75 atoms, 3 k-points): 32 to 33 s each on 4 vCPUs (AMD EPYC), summing to 2.2 min.", "r²SCAN DFPT permittivity and Born charges with their ground state (25 atoms, 30 k-points, further k-points of its own for the field's response): 47 s on 16 vCPUs (AMD EPYC).", "phono3py and FourPhonon, phonon Boltzmann transport with three-phonon scattering and randomly sampled four-phonon processes, after a fit of force constants to given forces (25 atoms, 210 three-phonon q-points): 9.8 min on 16 vCPUs (AMD EPYC).", "Together these used 9.3 vCPU-hours."]}}